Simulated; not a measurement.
{"formula": "IrGa3", "space_group": "P4_2/mnm", "property": "band gap", "method": {"name": "HSE06, without phonons or spin–orbit coupling, but for the values that name the coupling", "program": "dft", "known_error": "In our tests on nine compounds of Pd, Pt or Ir without moments, none an oxide, fluoride or chloride, HSE06 missed the measured gap by 0.3 eV on average, either way."}, "notes": ["In our tests on eight semiconductors of Ru or Ir, HSE06's gaps were 0.3 eV wider than measured on average, and r²SCAN's were the nearer in six.", "HSE06's band edges were sought on its k-mesh, at points where the ground state's bands lie at or near their edges, and where its own levels pointed to a narrower gap. So a place that symmetry doesn't fix is usually taken from those bands, and is only rough.", "The change that spin–orbit coupling makes to the gap is from HSE06 made self-consistent with it.", "Coordinates of k are in the reciprocal axes of the conventional cell."], "caution": "Some of these results are doubtful; see the notes after them.", "values": {"band_gap_eV": 0.17, "gap_type": "indirect", "valence_top_at": "near k = (0.41, 0.41, 0.5)", "conduction_bottom_at": "Γ", "least_direct_gap_eV": 0.33, "least_direct_gap_at": "Γ", "band_gap_with_spin_orbit_eV": 0.0}, "structure": {"cell": {"a": 6.519, "c": 6.61}, "sites": [["Ir", "4f", 0.1603, 0.1603, 0], ["Ga", "4c", 0, 0.5, 0], ["Ga", "8j", 0.3623, 0.3623, 0.2414]], "relaxed_in": "r²SCAN", "starting_structure": "a calculated one from the Materials Project"}, "ground_state": {"method": "r²SCAN", "program": "dft", "energy_above_hull_meV_per_atom": 31, "band_gap_eV": 0.19, "band_gap_with_spin_orbit_eV": 0.0, "magnetic_order": "none"}, "notes_on_the_results": {"notes": ["With the coupling, any gap is under 0.05 eV.", "The remaining notes are on the crystal's structure and ground state.", "Another structure of this formula, one built by analogy with a form of IrIn₃, in space group Pnma, lies 23 meV per atom below the crystal."]}, "run_times": {"this_property": ["HSE06 single point with band energies, 6 runs (16 atoms): from 25 s (3×3×3 k-mesh, bands at 6 k-points) to 44 s (54 k-points, bands at 3 k-points) on 16 vCPUs, summing to 3.8 min.", "HSE06+SOC single point with band energies (16 atoms, 54 k-points, bands at 2 k-points): 15 min on 16 vCPUs (Intel Xeon).", "Together these used 5.0 vCPU-hours."]}}